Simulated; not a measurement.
{"material": "Ru(0001) on LiNbO₃(11−20) (lithium niobate structure)", "family": "metal films on oxides and halides", "design": {"metal": "Ru(0001)", "substrate": "LiNbO3(11-20)"}, "interface": "Ru(0001) on LiNbO₃(11−20) (lithium niobate structure)", "metal_structure": "hcp", "model": "A clean film on a clean face, at 0 K. It is strained to a common cell with at least six of its atoms to a layer, and never to a smaller one or a multiple of that, even where the two lattices match, so it usually meets the face at many different sites. The work of adhesion is the work to part them, or twice the metal's surface energy if that is less. The contact angle follows from it by the Young–Dupré equation.", "method": "r²SCAN+rVV10 with PAW at 450 eV, in the DFT code. The learned potential PET-MAD searched for the face's reconstruction and the film's placing, and DFT relaxed the lowest that it found, with the ceramic's lower half held and the film's outer layers rigid. There is no dipole correction. Each material's crystal and surface energy, and an insulator's band edges, were calculated once beforehand, and aren't among this design's timed runs.", "check_against_measurements": {"summary": "The work of adhesion was compared with published wetting, mostly read at second hand (Harding 1970, Ogino 1973, Li 1992, Gladkikh 2015, and others). Nearly all is of liquid drops, whose works were divided by 0.78, the median ratio of the liquids' measured tensions to the calculated surface energies. On 46 pairs, changes were 0.73 J/m² off, against 0.84 for predicting none, but changes of substrate alone were no better than predicting none, and Fe, Co and Ni on silica came out about 1 J/m² too low. So the least change is supported only for a change of metal. A single contact angle, fitted to all pairs, does better, at 0.60. Pairs that reacted in the laboratory were left out, though some are allowed here, such as Ti on MgO. The angle was not scored, and the height and the barrier are unchecked. Three pairs that were found later, on Y₂O₃ and BaTiO₃, were missed by 0.4 to 0.6 J/m², and leave those figures nearly as they are. Only 16 of the listed crystals were compared, so the rest are unchecked, as are films of Sb, Bi and compounds.", "properties": {"work of adhesion": {"bar": "missed, with an error in a change of 0.73 J/m² where at most 0.45 was allowed, and 73% of signs right where 80% were needed", "least_change_taken_as_resolved": "0.8 J/m²"}}, "failed": {"a work of adhesion's change between two substrates": "an error in a change of 0.68 J/m², against a bar of 0.45 and 0.60 for predicting no change"}}, "warnings": ["There is no Hubbard U, and no spin unless the metal is a magnet, so electrons that pass to the oxide's cations are poorly described."], "caution": "Some of these results are doubtful; see the notes after them.", "work_of_adhesion_J_per_m2": 1.55, "work_to_part_J_per_m2": 1.55, "work_to_part_before_sides_relax_J_per_m2": 2.78, "work_to_part_by_PET_MAD_J_per_m2": 0.88, "given_back_as_sides_relax_J_per_m2": {"film": 0.06, "ceramic": 1.18}, "contact_angle_degrees": 122, "metal_surface_energy_J_per_m2": 3.24, "ceramic_surface_energy_mean_of_both_faces_J_per_m2": 1.41, "first_layer_above_highest_ceramic_atom_angstrom": 1.47, "first_layer_to_nearest_ceramic_atom": {"Ru–O": {"least_angstrom": 2.04, "mean_angstrom": 2.33, "film_atoms": 19, "film_atoms_near_the_least": 15, "near_means_within_angstrom": 0.35}, "Ru–Li": {"least_angstrom": 2.83, "mean_angstrom": 3.33, "film_atoms": 19, "film_atoms_near_the_least": 6, "near_means_within_angstrom": 0.35}, "Ru–Nb": {"least_angstrom": 2.56, "mean_angstrom": 3.22, "film_atoms": 19, "film_atoms_near_the_least": 4, "near_means_within_angstrom": 0.35}}, "in_the_top_angstrom_of_a_cell_of_the_bare_face": "3 O, 2 Li and 2 Nb", "area_angstrom2": 122.6, "film_principal_strains": [0.0335, -0.0075], "angle_as_laid_between_film_shortest_in_plane_bond_and_face_shortest_repeat_degrees": 25.4, "k_mesh": [3, 2, 1], "electron_barrier_with_HSE06_edges_eV": 1.28, "ceramic_HSE06_gap_on_its_mesh_eV": 5.07, "barrier_range_over_the_middle_atoms_eV": 1.33, "barrier_definition": "The bulk's HSE06 conduction edge, lined up on the electrostatic potential at the slab's middle atoms, less the slab's r²SCAN+rVV10 Fermi level. The range is the span of those atoms' line-ups. That span is between single sites of a thin, relaxed slab, and isn't the mean's error. In 173 test designs the innermost atoms alone moved the mean by at most about 0.25 eV.", "bulk_HSE06_and_r2SCAN_edges_seconds_on_16_CPUs": 8, "crystals": ["LiNbO₃ is indexed in R3c, with a = 5.114 Å, c = 13.845 Å, as DFT relaxed it. It started from the Crystallography Open Database's entry 2101175, which PET-MAD relaxed first."], "structure_relaxed_by_PET_MAD": {"cell_angstrom": [[-8.01, -5.455, 0.0], [6.465, -10.909, 0.0], [0.0, 0.0, 28.663]], "elements": ["O", "O", "O", "O", "O", "O", "O", "O", "O", "Li", "Li", "Li", "Li", "Li", "Li", "Nb", "Nb", "Nb", "Nb", "Nb", "Nb", "O", "O", "O", "O", "O", "O", "O", "O", "O", "O", "O", "O", "O", "O", "O", "O", "O", "O", "Li", "Li", "Li", "Li", "Li", "Li", "Nb", "Nb", "Nb", "Nb", "Nb", "Nb", "O", "O", "O", "O", "O", "O", "O", "O", "O", "O", "O", "O", "O", "O", "O", "O", "O", "O", "Li", "Li", "Li", "Li", "Li", "Li", "Nb", "Nb", "Nb", "Nb", "Nb", "Nb", "O", "O", "O", "O", "O", "O", "O", "O", "O", "O", "O", "O", "O", "O", "O", "O", "O", "O", "Li", "Li", "Li", "Li", "Li", "Li", "Nb", "Nb", "Nb", "Nb", "Nb", "Nb", "O", "O", "O", "O", "O", "O", "O", "O", "O", "Ru", "Ru", "Ru", "Ru", "Ru", "Ru", "Ru", "Ru", "Ru", "Ru", "Ru", "Ru", "Ru", "Ru", "Ru", "Ru", "Ru", "Ru", "Ru", "Ru", "Ru", "Ru", "Ru", "Ru", "Ru", "Ru", "Ru", "Ru", "Ru", "Ru", "Ru", "Ru", "Ru", "Ru", "Ru", "Ru", "Ru", "Ru", "Ru", "Ru", "Ru", "Ru", "Ru", "Ru", "Ru", "Ru", "Ru", "Ru", "Ru", "Ru", "Ru", "Ru", "Ru", "Ru", "Ru", "Ru", "Ru", "Ru", "Ru", "Ru", "Ru", "Ru", "Ru", "Ru", "Ru", "Ru", "Ru", "Ru", "Ru", "Ru", "Ru", "Ru", "Ru", "Ru", "Ru", "Ru"], "positions_angstrom": [[2.347, -4.038, 5.5], [-5.148, -4.038, 5.5], [1.832, -9.493, 5.5], [-2.151, -5.815, 5.59], [4.829, -11.269, 5.59], [-2.666, -11.269, 5.59], [0.164, -2.372, 5.725], [-0.867, -13.281, 5.725], [-0.352, -7.826, 5.725], [-0.377, -4.988, 6.167], [-1.407, -15.897, 6.167], [-0.892, -10.443, 6.167], [-4.532, -10.804, 6.216], [-4.017, -5.349, 6.216], [2.962, -10.804, 6.216], [-2.118, -7.36, 6.498], [-1.603, -1.906, 6.498], [-2.633, -12.815, 6.498], [-6.047, -8.039, 6.416], [0.933, -13.493, 6.416], [1.448, -8.039, 6.416], [-4.104, -7.449, 6.51], [2.875, -12.904, 6.51], [3.391, -7.449, 6.51], [-6.34, -5.956, 7.259], [0.64, -11.411, 7.259], [1.155, -5.956, 7.259], [-1.911, -9.328, 7.388], [-1.396, -3.874, 7.388], [-2.426, -14.783, 7.388], [-1.617, -6.659, 8.132], [-1.102, -1.205, 8.132], [-2.132, -12.114, 8.132], [1.561, -3.222, 8.112], [0.531, -14.132, 8.112], [1.046, -8.677, 8.112], [-4.396, -10.332, 8.302], [-3.88, -4.878, 8.302], [3.1, -10.332, 8.302], [-4.627, -8.245, 9.195], [2.353, -13.7, 9.195], [2.868, -8.245, 9.195], [-0.166, -2.682, 9.07], [-1.196, -13.591, 9.07], [-0.681, -8.136, 9.07], [1.601, -5.2, 8.887], [-5.894, -5.2, 8.887], [1.086, -10.655, 8.887], [-2.608, -10.237, 8.903], [-2.092, -4.782, 8.903], [4.888, -10.237, 8.903], [-0.107, -4.854, 9.646], [-1.138, -15.763, 9.646], [-0.622, -10.308, 9.646], [-2.762, -8.636, 9.888], [-2.247, -3.182, 9.888], [4.733, -8.636, 9.888], [-5.348, -6.616, 9.973], [1.632, -12.07, 9.973], [2.147, -6.616, 9.973], [-5.609, -9.323, 10.599], [-5.099, -3.885, 10.584], [1.872, -9.318, 10.589], [-2.462, -5.891, 10.684], [4.498, -11.342, 10.671], [-2.955, -11.318, 10.631], [0.14, -2.188, 10.963], [-0.866, -13.062, 10.908], [-0.376, -7.584, 10.933], [-0.557, -5.293, 11.468], [-8.094, -5.208, 11.529], [-1.155, -10.76, 11.478], [3.324, -5.406, 11.44], [-4.244, -5.462, 11.393], [2.774, -10.824, 11.474], [-2.383, -7.631, 11.55], [-1.821, -2.048, 11.653], [-2.859, -13.083, 11.615], [-6.112, -7.854, 11.586], [0.878, -13.278, 11.511], [1.39, -7.797, 11.525], [-4.154, -7.461, 12.219], [2.846, -12.966, 12.221], [3.346, -7.47, 12.147], [-6.365, -5.832, 12.413], [0.633, -11.294, 12.356], [1.208, -5.814, 12.391], [-1.895, -9.229, 12.592], [-1.371, -3.788, 12.746], [-2.434, -14.666, 12.542], [-1.672, -6.625, 13.204], [-1.169, -1.068, 13.219], [-2.162, -11.963, 13.192], [1.521, -3.1, 13.323], [0.551, -13.968, 13.282], [1.053, -8.52, 13.287], [-4.344, -10.092, 13.456], [-3.903, -4.743, 13.588], [3.057, -10.308, 13.508], [-4.47, -8.019, 14.123], [-4.11, -2.562, 14.074], [2.976, -8.098, 13.913], [-0.232, -2.532, 14.121], [-1.375, -13.485, 14.099], [-0.776, -8.15, 14.055], [1.722, -5.108, 14.018], [-5.904, -4.988, 13.963], [1.15, -10.488, 13.904], [-2.61, -10.334, 14.174], [-2.07, -5.004, 14.06], [4.833, -10.317, 14.421], [-0.055, -5.129, 14.748], [-1.156, -15.365, 14.718], [-0.572, -10.107, 14.721], [-2.677, -8.489, 15.07], [-2.125, -3.399, 15.421], [-3.487, -13.945, 14.845], [-5.409, -6.439, 15.071], [1.46, -11.969, 15.07], [2.476, -6.578, 14.833], [-8.441, -22.842, 16.882], [-2.223, -19.266, 16.874], [0.455, -19.902, 16.86], [-4.026, -21.322, 16.776], [-1.347, -21.87, 16.802], [1.381, -22.493, 16.793], [-5.848, -23.272, 16.87], [-3.149, -23.91, 16.787], [-0.383, -24.47, 16.838], [2.396, -25.051, 16.805], [-4.851, -25.936, 16.698], [-2.111, -26.486, 16.805], [0.566, -27.089, 16.801], [3.271, -27.653, 16.765], [-3.937, -28.481, 16.803], [-1.149, -29.068, 16.823], [-4.897, -18.759, 16.897], [-2.856, -31.153, 16.8], [-6.691, -20.715, 16.916], [-1.966, -17.75, 18.904], [-3.743, -19.766, 18.948], [-1.043, -20.355, 18.895], [-5.48, -21.795, 18.915], [-2.809, -22.367, 18.852], [-0.104, -22.915, 18.867], [-7.27, -23.807, 18.927], [-4.582, -24.358, 18.894], [-1.882, -24.93, 18.854], [0.852, -25.519, 18.856], [-6.321, -26.396, 18.859], [-3.646, -26.95, 18.837], [-0.94, -27.51, 18.868], [1.777, -28.068, 18.912], [2.595, -23.497, 18.869], [-2.687, -29.55, 18.849], [0.0, -30.077, 18.901], [3.56, -26.089, 18.851], [-8.233, -21.205, 18.904], [-8.49, -22.747, 21.035], [-2.247, -19.302, 21.035], [0.46, -19.876, 21.035], [-4.015, -21.312, 21.035], [-1.308, -21.886, 21.035], [1.399, -22.46, 21.035], [-5.783, -23.321, 21.035], [-3.076, -23.896, 21.035], [-0.368, -24.47, 21.035], [2.339, -25.044, 21.035], [-4.843, -25.905, 21.035], [-2.136, -26.479, 21.035], [0.571, -27.054, 21.035], [3.278, -27.628, 21.035], [-3.904, -28.489, 21.035], [-1.197, -29.063, 21.035], [-4.954, -18.728, 21.035], [-2.964, -31.073, 21.035], [-6.722, -20.738, 21.035], [-1.971, -17.771, 23.163], [-3.739, -19.781, 23.163], [-1.032, -20.355, 23.163], [-5.506, -21.79, 23.163], [-2.799, -22.364, 23.163], [-0.092, -22.939, 23.163], [-7.274, -23.8, 23.163], [-4.567, -24.374, 23.163], [-1.86, -24.948, 23.163], [0.847, -25.522, 23.163], [-6.335, -26.384, 23.163], [-3.628, -26.958, 23.163], [-0.92, -27.532, 23.163], [1.787, -28.106, 23.163], [2.615, -23.513, 23.163], [-2.688, -29.542, 23.163], [0.019, -30.116, 23.163], [3.554, -26.097, 23.163], [-8.214, -21.216, 23.163]]}, "structure_relaxed_by_DFT": {"cell_angstrom": [[-8.01, -5.455, 0.0], [6.465, -10.909, 0.0], [0.0, 0.0, 28.663]], "elements": ["O", "O", "O", "O", "O", "O", "O", "O", "O", "Li", "Li", "Li", "Li", "Li", "Li", "Nb", "Nb", "Nb", "Nb", "Nb", "Nb", "O", "O", "O", "O", "O", "O", "O", "O", "O", "O", "O", "O", "O", "O", "O", "O", "O", "O", "Li", "Li", "Li", "Li", "Li", "Li", "Nb", "Nb", "Nb", "Nb", "Nb", "Nb", "O", "O", "O", "O", "O", "O", "O", "O", "O", "O", "O", "O", "O", "O", "O", "O", "O", "O", "Li", "Li", "Li", "Li", "Li", "Li", "Nb", "Nb", "Nb", "Nb", "Nb", "Nb", "O", "O", "O", "O", "O", "O", "O", "O", "O", "O", "O", "O", "O", "O", "O", "O", "O", "O", "Li", "Li", "Li", "Li", "Li", "Li", "Nb", "Nb", "Nb", "Nb", "Nb", "Nb", "O", "O", "O", "O", "O", "O", "O", "O", "O", "Ru", "Ru", "Ru", "Ru", "Ru", "Ru", "Ru", "Ru", "Ru", "Ru", "Ru", "Ru", "Ru", "Ru", "Ru", "Ru", "Ru", "Ru", "Ru", "Ru", "Ru", "Ru", "Ru", "Ru", "Ru", "Ru", "Ru", "Ru", "Ru", "Ru", "Ru", "Ru", "Ru", "Ru", "Ru", "Ru", "Ru", "Ru", "Ru", "Ru", "Ru", "Ru", "Ru", "Ru", "Ru", "Ru", "Ru", "Ru", "Ru", "Ru", "Ru", "Ru", "Ru", "Ru", "Ru", "Ru", "Ru", "Ru", "Ru", "Ru", "Ru", "Ru", "Ru", "Ru", "Ru", "Ru", "Ru", "Ru", "Ru", "Ru", "Ru", "Ru", "Ru", "Ru", "Ru", "Ru"], "positions_angstrom": [[2.347, -4.038, 5.5], [-5.148, -4.038, 5.5], [1.832, -9.493, 5.5], [-2.151, -5.815, 5.59], [4.829, -11.269, 5.59], [-2.666, -11.269, 5.59], [0.164, -2.372, 5.725], [-0.867, -13.281, 5.725], [-0.352, -7.826, 5.725], [-0.377, -4.988, 6.167], [-1.407, -15.897, 6.167], [-0.892, -10.443, 6.167], [-4.532, -10.804, 6.216], [-4.017, -5.349, 6.216], [2.962, -10.804, 6.216], [-2.118, -7.36, 6.498], [-1.603, -1.906, 6.498], [-2.633, -12.815, 6.498], [-6.047, -8.039, 6.416], [0.933, -13.493, 6.416], [1.448, -8.039, 6.416], [-4.104, -7.449, 6.51], [2.875, -12.904, 6.51], [3.391, -7.449, 6.51], [-6.34, -5.956, 7.259], [0.64, -11.411, 7.259], [1.155, -5.956, 7.259], [-1.911, -9.328, 7.388], [-1.396, -3.874, 7.388], [-2.426, -14.783, 7.388], [-1.617, -6.659, 8.132], [-1.102, -1.205, 8.132], [-2.132, -12.114, 8.132], [1.561, -3.222, 8.112], [0.531, -14.132, 8.112], [1.046, -8.677, 8.112], [-4.396, -10.332, 8.302], [-3.88, -4.878, 8.302], [3.1, -10.332, 8.302], [-4.627, -8.245, 9.195], [2.353, -13.7, 9.195], [2.868, -8.245, 9.195], [-0.166, -2.682, 9.07], [-1.196, -13.591, 9.07], [-0.681, -8.136, 9.07], [1.601, -5.2, 8.887], [-5.894, -5.2, 8.887], [1.086, -10.655, 8.887], [-2.608, -10.237, 8.903], [-2.092, -4.782, 8.903], [4.888, -10.237, 8.903], [-0.107, -4.854, 9.646], [-1.138, -15.763, 9.646], [-0.622, -10.308, 9.646], [-2.762, -8.636, 9.888], [-2.247, -3.182, 9.888], [4.733, -8.636, 9.888], [-5.348, -6.616, 9.973], [1.632, -12.07, 9.973], [2.147, -6.616, 9.973], [-5.63, -9.315, 10.574], [-5.102, -3.901, 10.555], [1.868, -9.317, 10.546], [-2.465, -5.887, 10.647], [4.479, -11.342, 10.628], [-2.962, -11.32, 10.587], [0.139, -2.14, 10.949], [-0.866, -13.076, 10.886], [-0.374, -7.587, 10.884], [-0.528, -5.323, 11.481], [-7.978, -5.254, 11.579], [-1.165, -10.768, 11.502], [3.324, -5.374, 11.474], [-4.272, -5.446, 11.484], [2.753, -10.821, 11.423], [-2.374, -7.658, 11.564], [-1.834, -2.044, 11.63], [-2.85, -13.077, 11.638], [-6.126, -7.841, 11.617], [0.86, -13.319, 11.539], [1.375, -7.788, 11.509], [-4.148, -7.516, 12.201], [2.838, -12.98, 12.206], [3.348, -7.495, 12.141], [-6.293, -5.902, 12.537], [0.627, -11.344, 12.344], [1.223, -5.886, 12.412], [-1.913, -9.245, 12.539], [-1.369, -3.79, 12.646], [-2.408, -14.695, 12.478], [-1.615, -6.621, 13.147], [-1.166, -1.072, 13.178], [-2.14, -11.98, 13.135], [1.515, -3.213, 13.272], [0.557, -14.044, 13.255], [1.024, -8.566, 13.22], [-4.361, -10.255, 13.513], [-3.899, -4.828, 13.588], [3.052, -10.308, 13.426], [-4.444, -8.138, 14.036], [-4.117, -2.625, 14.063], [2.934, -8.141, 13.883], [-0.235, -2.621, 14.011], [-1.319, -13.492, 14.017], [-0.8, -8.193, 13.965], [1.761, -5.188, 14.074], [-5.878, -5.049, 14.188], [1.17, -10.493, 13.862], [-2.577, -10.397, 14.283], [-2.058, -4.987, 13.986], [4.828, -10.309, 14.335], [-0.065, -5.028, 14.679], [-1.198, -15.321, 14.675], [-0.581, -10.085, 14.65], [-2.694, -8.51, 14.981], [-2.132, -3.337, 15.268], [-3.509, -13.947, 14.762], [-5.45, -6.754, 15.011], [1.486, -11.972, 15.03], [2.122, -6.84, 14.958], [-8.373, -22.737, 16.739], [-2.248, -19.182, 16.797], [0.505, -19.814, 16.761], [-3.984, -21.209, 16.703], [-1.308, -21.746, 16.735], [1.437, -22.387, 16.712], [-5.796, -23.186, 16.756], [-3.114, -23.816, 16.712], [-0.294, -24.317, 16.688], [2.46, -24.958, 16.74], [-4.817, -25.818, 16.71], [-2.057, -26.398, 16.728], [0.607, -27.047, 16.713], [3.342, -27.568, 16.728], [-3.873, -28.38, 16.704], [-1.12, -28.982, 16.752], [-4.858, -18.669, 16.801], [-2.846, -31.071, 16.722], [-6.658, -20.639, 16.792], [-1.922, -17.656, 18.814], [-3.712, -19.665, 18.867], [-0.993, -20.248, 18.785], [-5.451, -21.69, 18.81], [-2.776, -22.267, 18.77], [-0.061, -22.845, 18.787], [-7.224, -23.704, 18.823], [-4.534, -24.261, 18.819], [-1.824, -24.832, 18.738], [0.875, -25.424, 18.753], [-6.301, -26.298, 18.778], [-3.6, -26.872, 18.768], [-0.887, -27.425, 18.785], [1.827, -27.978, 18.815], [2.657, -23.404, 18.791], [-2.658, -29.441, 18.773], [0.042, -30.008, 18.82], [3.589, -26.0, 18.793], [-8.172, -21.119, 18.805], [-8.446, -22.652, 20.893], [-2.204, -19.207, 20.893], [0.503, -19.782, 20.893], [-3.972, -21.217, 20.893], [-1.264, -21.791, 20.893], [1.443, -22.365, 20.893], [-5.739, -23.227, 20.893], [-3.032, -23.801, 20.893], [-0.325, -24.375, 20.893], [2.382, -24.949, 20.893], [-4.8, -25.81, 20.893], [-2.093, -26.384, 20.893], [0.614, -26.959, 20.893], [3.322, -27.533, 20.893], [-3.86, -28.394, 20.893], [-1.153, -28.968, 20.893], [-4.911, -18.633, 20.893], [-2.921, -30.978, 20.893], [-6.679, -20.643, 20.893], [-1.928, -17.676, 23.021], [-3.695, -19.686, 23.021], [-0.988, -20.26, 23.021], [-5.463, -21.696, 23.021], [-2.756, -22.27, 23.021], [-0.049, -22.844, 23.021], [-7.231, -23.705, 23.021], [-4.524, -24.279, 23.021], [-1.816, -24.854, 23.021], [0.891, -25.428, 23.021], [-6.291, -26.289, 23.021], [-3.584, -26.863, 23.021], [-0.877, -27.437, 23.021], [1.83, -28.011, 23.021], [2.658, -23.418, 23.021], [-2.645, -29.447, 23.021], [0.062, -30.021, 23.021], [3.598, -26.002, 23.021], [-8.17, -21.121, 23.021]]}, "notes_on_the_results": {"warnings": ["The ceramic's top, from which the height is taken, is at its highest O, and 0.21 Å above the bare face's. Of the atoms in its outer 1 Å, 1 of 10 O has risen by 0.32 Å, 2 of 5 Nb have risen by 0.25 to 0.31 Å, 5 of 10 O have sunk by 0.12 to 0.47 Å, 1 of 5 Nb has sunk by 0.27 Å and 6 of 6 Li have sunk by 0.30 to 0.47 Å. The rest have kept their heights within 0.1 Å."]}, "run_times": ["search of a film's placings with PET-MAD (196 atoms): 210 s on 16 vCPUs (AMD EPYC).", "r²SCAN+rVV10 relaxation of a slab, 5 runs (76 to 196 atoms): 56 to 1,547 s each on 16 vCPUs (AMD EPYC, Intel Xeon).", "r²SCAN+rVV10 levels of a slab (196 atoms): 181 s on 16 vCPUs (AMD EPYC)."]}